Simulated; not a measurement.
{"formula": "MgZn7O8", "space_group": "P3m1", "property": "spin–orbit splittings at the band edges", "method": {"name": "r²SCAN with spin–orbit coupling", "program": "dft", "known_error": "In our tests on 11 semiconductors with no atom heavier than tellurium, r²SCAN's split-off energies were typically 5% under the measured ones (in Carrier and Wei, arXiv:cond-mat/0403409), while its gaps are usually too narrow, and its spin splittings have had only one test against measurement (Sakano et al., arXiv:1205.3005)."}, "notes": ["The bands, and so the gap, were made self-consistent with spin–orbit coupling, with no atom moved.", "The remaining notes are on the crystal's structure and ground state.", "The gap of an oxide of Zn, Cd, In or tetravalent Sn in r²SCAN is often half the real one."], "values": {"r²SCAN_gap_without_the_coupling_eV": 1.54, "r²SCAN_gap_with_the_coupling_eV": 1.52, "valence_top_at": "Γ", "conduction_bottom_at": "Γ", "valence_spin_splitting_meV": 0, "valence_spin_splitting_coefficient_α_eV_Å": "under 0.05", "conduction_spin_splitting_meV": 0, "conduction_spin_splitting_coefficient_α_eV_Å": "under 0.05"}, "structure": {"cell": {"a": 6.479, "c": 5.198}, "sites": [["Mg", "1a", 0, 0, 0], ["Zn", "1b", "1/3", "2/3", 0.4987], ["Zn", "3d", 0.5007, 0.4993, 0.9979], ["Zn", "3d", 0.8332, 0.1668, 0.5005], ["O", "1a", 0, 0, 0.3794], ["O", "1b", "1/3", "2/3", 0.8801], ["O", "3d", 0.5001, 0.4999, 0.3797], ["O", "3d", 0.8342, 0.1658, 0.881]], "relaxed_in": "r²SCAN", "starting_structure": "a calculated one from the Materials Project"}, "ground_state": {"method": "r²SCAN", "program": "dft", "energy_above_hull_meV_per_atom": 12, "magnetic_order": "none"}, "notes_on_the_results": {"notes": ["Without the coupling, the valence edge at Γ has three levels within 102 meV. With it, the second pair of levels there lies 32 meV lower than the first, and the third 122 meV lower. The closest fit to one threefold level has a split-off energy of 43 meV, with the reverse of the coupling's sign in p orbitals. That doesn't count as a value, since unrelated levels can fit so small an energy by chance.", "Without the coupling, the conduction edge isn't a threefold level that lies clear of the other bands, so it gets no split-off energy.", "Spins at the valence edge: the band's two branches lie within 1 meV of each other. Near Γ they have no splitting that is linear in k, or one with a coefficient under 0.05 eV Å.", "Spins at the conduction edge: the band's two branches lie within 1 meV of each other. Near Γ they have no splitting that is linear in k, or one with a coefficient under 0.05 eV Å."]}, "run_times": {"this_property": ["r²SCAN+SOC single point with band energies (16 atoms, 60 k-points, with a search for the band edges): 3.4 min on 16 vCPUs (AMD EPYC)."]}}